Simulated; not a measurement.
{"formula": "Fr2AmTe3O12", "space_group": "R-3m", "property": "altermagnetism and spin splitting", "method": {"name": "r²SCAN", "program": "dft", "known_error": "Its classing of a given order agreed with a second analysis for all 137 antiferromagnets in our tests, so it is as sure as the calculated order and structure."}, "notes": ["The values leave out spin–orbit coupling.", "The remaining notes are on the crystal's structure and ground state.", "Nearly all the compounds of Am and Fr from which the hull is built are copies of like elements' compounds, so a missing competing phase is likelier than usual.", "A partly filled 5f shell has several states in r²SCAN, and a calculation can end in one that is up to 0.1 eV per atom above the lowest, with another gap and another ranking of the magnetic orders. In our tests against measurement, r²SCAN bound trivalent americium too weakly, by about 0.8 eV for each Am atom, and tetravalent by 0.4. So it can make americium divalent where it really isn't.", "The moments on americium are the spins alone, without the orbital moment. In trivalent americium, the usual kind, the orbital moment cancels the spin, so americium may really have no moment.", "r²SCAN puts the filled 5f levels of americium too high and the empty ones too low, so the real gap may be much wider than r²SCAN's, as it was by 1.5 to 2 eV in our tests of three dioxides.", "With spin–orbit coupling a gap in r²SCAN is usually too narrow, so it needn't be nearer the real one than the gap without.", "r²SCAN can choose the wrong magnetic order, or give one to a crystal that really has none."], "caution": "The crystal's structure or ground state is in some doubt; see the notes after the results.", "structure": {"cell": {"a": 7.289, "c": 19.225}, "sites": [["Fr", "6c", 0, 0, 0.3779], ["Am", "3a", 0, 0, 0], ["Te", "9d", 0.5, 0, 0.5], ["O", "18h", 0.1304, 0.8696, 0.1851], ["O", "18h", 0.1361, 0.8639, 0.9292]], "relaxed_in": "r²SCAN", "starting_structure": "a guess, made by putting other elements into another crystal's structure, with its cell estimated from like compounds, by learned potentials and a fit to DFT's volumes"}, "values": {"is_altermagnet": false, "largest_spin_moment_within_a_sphere_μB": 4.57}, "ground_state": {"method": "r²SCAN", "program": "dft", "energy_above_hull_meV_per_atom": 0, "magnetic_order": "antiferromagnetic"}, "notes_on_the_results": {"notes": ["In the calculated order, spins are opposed in 2/3 of the Am–Am pairs at 7.29 Å and in 2/3 at 7.67 Å. The real crystal's pattern can be another.", "It isn't an altermagnet, since a translation takes one spin's atoms to the other's, which makes the two spins' bands the same at every k-point. None of the orders that were searched is one.", "The remaining notes are on the crystal's structure and ground state.", "The ground state's band edges weren't searched for again with spin–orbit coupling, so its gap with that may be too wide."]}}